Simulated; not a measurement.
{"formula": "Au8GaSi2", "space_group": "C2/m", "property": "orbital make-up of the electronic states", "method": {"name": "r²SCAN, with Löwdin's projections of the states", "program": "our DFT code", "known_error": "In our tests on 61 crystals, our DFT code and VASP agreed within 0.05 eV on a centre and 1 point on a share nine times in ten, but another choice of orbitals often changes a share by 10 to 60% of itself, and typically moves a centre by 0.1 eV, or by 0.3 for an early metal's d and 0.7 for a metal's p."}, "notes": ["Our DFT code projects the states on free atoms' orbitals, made orthogonal by Löwdin's method, and our own script averages over energy, so counts and shares are approximate.", "A shell's centre is the mean energy of the middle 80% of its filled states, over all its element's atoms, and its marks are the means around their 10% and 90% points. Its count includes its share of the bonds, so a formally empty shell has one too.", "Energies are from the Fermi level, and states are counted down to −12 eV, or −17 for Ga 4s, Ga 4p and Si 3p. A shell may have gaps between its marks, so its centre is a mean and needn't be a level. Weight in a distant band can pull a mark far out, and the centre too.", "Densities of states are of both spins, and are converged to about 5%, except beside narrow peaks and in dips. Those at the Fermi level are averaged over about 0.1 eV, so beside a steep edge they take in its tail.", "The rest of the states lies in shells that aren't named, such as most elements' outer s, or in no orbital, as between the atoms. Most metals' empty p shells aren't projected on, so their neighbours' counts and shares take in part of that weight.", "These states are calculated without spin–orbit coupling, which would split Au 5d."], "caution": "The crystal's structure or ground state is in some doubt; see the notes after the results.", "structure": {"cell": {"a": 17.537, "b": 3.51, "c": 6.409, "beta": 95.97}, "sites": [["Au", "4i", 0.0658, 0, 0.6539], ["Au", "4i", 0.1568, 0, 1.0456], ["Au", "4i", 0.3072, 0, 0.2961], ["Au", "4i", 0.4385, 0, 0.7086], ["Ga", "2a", 0, 0, 0], ["Si", "4i", 0.294, 0, 0.6839]], "relaxed_in": "r²SCAN", "starting_structure": "a calculated one from the Alexandria database"}, "values": {"filled_shells": {"Au 5d": {"electrons_per_atom": 9.6, "centre_eV": -5.0, "lower_mark_eV": -6.8, "upper_mark_eV": -3.1}, "Ga 4s": {"electrons_per_atom": 1.4, "centre_eV": -6.78, "lower_mark_eV": -9.5, "upper_mark_eV": -1.1}, "Ga 4p": {"electrons_per_atom": 2.3, "centre_eV": -4.47, "lower_mark_eV": -7.7, "upper_mark_eV": -0.7}, "Si 3p": {"electrons_per_atom": 2.9, "centre_eV": -4.67, "lower_mark_eV": -8.0, "upper_mark_eV": -0.8}}, "states_at_the_fermi_level_per_eV_per_atom": 0.25, "mean_states_per_eV_per_atom_in_ranges_from_the_fermi_level": {"−1.5 to 0 eV": 0.31, "−0.3 to 0 eV": 0.25, "0 to 0.3 eV": 0.3, "0 to 1.5 eV": 0.31}, "shares_at_the_fermi_level_percent": {"Au 5d": 23, "Si 3p": 23, "Ga 4p": 12, "Ga 4s": 4, "the rest": 39}, "states_at_the_fermi_level_per_eV_per_atom_of_its_element": {"Au 5d": 0.077, "Ga 4s": 0.098, "Ga 4p": 0.34, "Si 3p": 0.31}}, "ground_state": {"method": "r²SCAN", "program": "our DFT code", "energy_above_hull_meV_per_atom": 47, "magnetic_order": "none"}, "notes_on_the_results": {"notes": ["Within 1.5 eV of the Fermi level the density of states, per eV and atom and averaged over about 0.1 eV, is highest (0.38) at −1.25 eV. Within 1.5 eV of the Fermi level it is lowest (0.23) at −0.05 eV.", "The remaining notes are on the crystal's structure and ground state.", "The crystal's relaxation moved far from the starting structure."]}, "run_times": {"this_property": ["Our DFT code, r²SCAN single point with density of states (11 atoms, 600 k-points, 3,971-point k-mesh for the density of states): 89 s on 16 vCPUs (AMD EPYC)."]}}